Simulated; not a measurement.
{"formula": "Ra2HfSe4", "space_group": "I4/mmm", "property": "refractive index and optical absorption", "method": {"name": "r²SCAN+rVV10 by independent particles, moved to HSE06's gap, without excitons, local fields, phonons or spin–orbit coupling", "program": "dft", "known_error": "In our tests on 54 crystals with direct gaps over 1.2 eV, it missed the refractive index measured below the gap by 3% on average, while Abbe numbers were about a quarter too high, and absorption near the edge was often only half the measured."}, "notes": ["The onsets share the error of HSE06's gap. In our tests on 150 semiconductors to which it gave 1 to 4 eV, HSE06 missed the measured gap by 0.3 eV on average, and was up to about 1 eV too narrow in ionic ones.", "The remaining notes are on the crystal's structure and ground state.", "Nearly all the compounds of Ra from which the hull is built are copies of like elements' compounds, so a missing competing phase is likelier than usual.", "With spin–orbit coupling a gap in r²SCAN+rVV10 is usually too narrow, so it needn't be nearer the real one than the gap without."], "caution": "Some of these results are doubtful; see the notes after them.", "structure": {"cell": {"a": 5.169, "c": 16.74}, "sites": [["Ra", "4e", 0, 0, 0.3579], ["Hf", "2a", 0, 0, 0], ["Se", "4c", 0, 0.5, 0], ["Se", "4e", 0, 0, 0.1612]], "relaxed_in": "r²SCAN+rVV10", "starting_structure": "a guess, made by putting other elements into another crystal's structure, with its cell estimated from like compounds, by learned potentials and a fit to DFT's volumes"}, "values": {"refractive_index_at_long_wavelengths": 2.63, "electronic_permittivity": 6.94, "refractive_index_at_589_nm": 2.97, "refractive_index_at_589_nm_by_polarisation": {"across c": 3.0, "along c": 2.89}, "birefringence_at_long_wavelengths": 0.096, "birefringence_at_589_nm": 0.111, "abbe_number": null, "onset_of_direct_absorption_at_1_per_μm_eV": 1.47, "onset_above_band_gap_eV": 0.18, "onset_of_direct_absorption_at_10_per_μm_eV": 2.52, "direct_absorption_at_589_nm_per_μm": 1.3, "efficiency_of_an_ideal_solar_cell_0.5_μm_thick_by_direct_absorption_percent": 24.4}, "ground_state": {"method": "r²SCAN+rVV10", "program": "dft", "energy_above_hull_meV_per_atom": 0, "magnetic_order": "none"}, "notes_on_the_results": {"notes": ["Every transition is moved up by 0.38 eV, which makes the least direct gap 1.39 eV, as in HSE06. The band gap in HSE06 is 1.29 eV, and without phonons nothing is absorbed between the two.", "The transition across r²SCAN+rVV10's least direct gap, at Γ, is forbidden or nearly so: its Kane energy 2|p|²/m is under 0.01 eV. The first transition at that point whose mean Kane energy is 1 eV or more lies 0.87 eV higher.", "Some polarisation reaches 1 per μm at 1.46 eV, and at 2.39 eV all of them do, a spread of 0.94 eV. By axis, it is first reached at 1.46 eV across c and 2.39 eV along c. In between, the strongest absorption falls back to 1.7 per μm, at 2.21 eV.", "Up to 8 eV, the mean ε₂, smoothed by 0.1 eV, has peaks of 0.69 at 1.6 eV, 10 at 3.4 eV and 7.9 at 7.2 eV.", "Light of 589 nm lies above the direct gap, so the index there is the real part of a complex one, which we haven't tested and which can change fast with the wavelength. The mean index rises by 0.3866 from 656 to 486 nm, for an Abbe number of 5.1, which doesn't count, since the crystal absorbs at or near those wavelengths.", "Sunlight (AM1.5G) offers 36.1 mA/cm² above the band gap of 1.29 eV, of which a film 500 nm thick on a mirror, with no reflection at its front, absorbs 26.9 by direct transitions. With only the radiative loss of a perfect absorber with that gap, a film's efficiency would be 24.4%.", "Spin–orbit coupling, which is left out, narrows the least direct gap by 0.21 eV, and may move the onsets by as much. The absorption at 589 nm could then be much stronger.", "The remaining notes are on the crystal's structure and ground state.", "At its size, the gap in r²SCAN+rVV10 is typically 20 to 40% too narrow, by our tests, and can be under half the real one."]}, "run_times": {"this_property": ["HSE06 single point with band energies (7 atoms, 64 k-points, bands at 5 k-points): 26 s on 32 vCPUs (Intel Xeon).", "r²SCAN+rVV10 single point with independent-particle optics, 2 runs (7 atoms, 147 k-points): 57 s (1 k-point for the optics, 27 empty bands) and 5.6 min (55 empty bands, k·p interpolation between the k-points) on 4 vCPUs (Intel Xeon).", "Together these used 40 vCPU-minutes."]}}